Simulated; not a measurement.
{"formula": "MgZr5N6", "space_group": "C2/m", "property": "dilute substitutional solute", "of": {"solute": "O", "on_the_site_of": "N"}, "method": {"name": "r²SCAN supercell, relaxed in a fixed cell and corrected for its strain", "program": "dft", "known_error": "In pure non-magnetic metals, plain r²SCAN missed 22 measured heats of solution by 0.13 eV on average and up to 0.5, 32 changes of volume by 0.6 Å³ and up to 3.8, with transition metals' the worst, and 18 bindings with a vacancy by 0.07 eV and up to 0.2, and all three heats at saturation were 0.3 to 0.7 eV too high; no compound was checked."}, "notes": ["One atom of O took the place of one of N in a supercell of 72 atoms that repeats every 9.7 Å, and the atoms were relaxed in the fixed cell. Each of two unlike sites was calculated.", "An element's sites are numbered in the order in which the structure lists them."], "structure": {"cell": {"a": 5.576, "b": 9.67, "c": 5.575, "beta": 109.55}, "sites": [["Mg", "2a", 0, 0, 0], ["Zr", "2d", 0, 0.5, 0.5], ["Zr", "4g", 0, 0.3342, 0], ["Zr", "4h", 0, 0.1628, 0.5], ["N", "4i", 0.2463, 0, 0.7557], ["N", "8j", 0.2479, 0.1648, 0.2499]], "relaxed_in": "r²SCAN", "starting_structure": "a calculated one from the Alexandria database"}, "values": {"replaces": "N", "site": ["N", "8j", 0.2479, 0.1648, 0.2499], "heat_of_solution_from_its_element_eV": -4.6, "chemical_potential_of_the_replaced_atom_for_that_heat_from_its_element_eV": -2.79, "heat_of_solution_at_saturation_eV": 1.35, "change_of_volume_Å3_per_solute_atom": 0.0}, "ground_state": {"method": "r²SCAN", "program": "dft", "energy_above_hull_meV_per_atom": 17, "magnetic_order": "none"}, "notes_on_the_results": {"notes": ["Its heat of solution on N2 is −4.60 eV, counted from O₂ molecules, so dissolving it gives off heat. That is for the growth of the host that favours the solute most, with a chemical potential, counted from the element at 0 K, of −2.79 eV for N, in equilibrium with elemental Mg, solid ZrN from our own calculations and solid MgZr₃N₄ from our own calculations. The heat would be −4.50 eV on N1. At saturation the heat on N2 is 1.35 eV, with chemical potentials, counted from the elements at 0 K, of −4.21 eV for O and −1.05 eV for N, in equilibrium with solid ZrN from our own calculations, solid MgZr₃N₄ from our own calculations and solid MgO from the Materials Project. That heat depends on how stable solid ZrN and solid MgZr₃N₄ really are, for which only a predicted structure was used. The higher the heat at saturation, the less dissolves there. The other elements' sites weren't calculated, and may be cheaper.", "With the O on N2, relaxing moves the nearest atoms: 1 Mg by 0.04 Å outwards; 5 Zr by 0.07 Å outwards on average. The O ends 0.03 Å off the site, and as nearest neighbours has 1 Mg at 2.27 Å and 5 Zr at 2.34 to 2.40 Å. By the cell's stress and the host's bulk modulus, each atom of O would hardly change the crystal's volume, by 0.0 Å³. This state has no moments, and no run started with one on the solute.", "On N1 the O would change the volume by −0.4 Å³, and has 1 Mg at 2.21 Å and 5 Zr at 2.32 to 2.40 Å.", "No site between the atoms was calculated. Each cell was relaxed again after the O had been pushed 0.3 Å off its place, so that no symmetry could hold it. That gained no more than 0.02 eV. A lower form may still have been missed. Zero-point motion and the entropy of vibrations are left out."]}, "run_times": {"this_property": ["Choice of a supercell: 3 s on 16 vCPUs (Intel Xeon).", "r²SCAN single point, 3 runs (12 atoms, 1,080 k-points): 80 s to 1.8 min each on 4 vCPUs, summing to 4.5 min.", "r²SCAN single point, 4 runs (72 atoms): from 73 s (24 k-points, spin-polarised) to 4.1 min (180 k-points) on 16 vCPUs, summing to 9.9 min.", "r²SCAN relaxation in a fixed cell, 6 runs (72 atoms, 24 k-points): from 32 s (4 steps) to 2.5 min (6 steps) on 16 vCPUs, summing to 8.5 min.", "Together these used 5.2 vCPU-hours.", "Its runs, timed or not, include those on the perfect crystal, but not any shared ones behind its elements' energies and its competing phases."]}}